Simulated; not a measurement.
{"formula": "CaInPuBr6", "space_group": "P-31c", "property": "relaxed structure and formation energy", "method": {"name": "r²SCAN+U (U = 1 eV on Pu)", "program": "dft", "known_error": "On 18 oxides and halides of Np and Pu in our tests, each left out of the fit of its elements' energies, it missed measured formation enthalpies by 0.04 eV per atom on average, but, partly against estimated enthalpies, it put some halides 0.05 to 0.27 too low."}, "notes": ["A learned potential took the relaxation's first steps, and DFT finished it. No distortion of lower symmetry was looked for, except any that an order of spins or orbitals brings, so the crystal may be unstable against one.", "The values with spin–orbit coupling rest on a further run, with no atom moved and the spins started along c. All the others leave it out.", "The hull is built from a list of measured and predicted phases of these elements, in the same method. Most of those were relaxed by a learned potential and then loosely by DFT, which in a few left the potential's cell as it was.", "The energies of the metals with a U, and of O₂, F₂ and Cl₂, each have a shift that is fitted to measured formation enthalpies.", "The density takes Pu's mass number as 244.", "Our list of phases has no other structure of this formula, so none was compared.", "The moments on plutonium are the spins alone, without the orbital moment, which opposes the spin and is usually as large or larger. The real moments on plutonium, and their order, may be quite different, or they may vanish. With five 5f electrons plutonium's real moment is about 1 μB at most, and with six it is zero, so a larger spin here doesn't mean a larger real moment.", "Plutonium has no stable isotope, so this crystal is radioactive.", "The formation energy isn't corrected for spin–orbit coupling.", "In our tests on NpO₂ and PuO₂, the gap in r²SCAN+U was 0.9 to 1.4 eV too narrow (against the measured gaps in McCleskey et al., J. Appl. Phys. 113, 013515, 2013).", "r²SCAN+U can choose the wrong magnetic order, or give one to a crystal that really has none."], "caution": "Some of these results are doubtful; see the notes after them.", "values": {"formation_energy_eV_per_atom": -1.815, "energy_above_hull_meV_per_atom": 9, "band_gap_eV": 1.76, "gap_is_direct": false, "least_direct_gap_eV": 1.81, "density_g_per_cm3": 4.28, "volume_Å3_per_atom": 37.82, "magnetic_order": "ferromagnetic", "kind_of_order_is_decided_in_this_method": false, "net_moment_μB_per_formula_unit": 5.0, "band_gap_with_spin_orbit_eV": 1.74, "dimensions_of_bonding": 3, "is_polar": false, "nearest_neighbours_Å": {"Pu–Br": 2.89, "Ca–Br": 2.9, "In–Br": 3.31}, "neighbours": {"Ca": "6 Br at 2.90 Å [CaBr₆ octahedron, angles 83 to 95°]", "In": "6 Br at 3.31 Å [InBr₆ octahedron]", "Pu": "6 Br at 2.89 Å [PuBr₆ octahedron, angles 83 to 95°]", "Br": "1 Pu at 2.89 Å, 1 Ca at 2.90 Å and 1 In at 3.31 Å"}, "lowest_mixture_of_other_formulas": [{"formula": "CaInBr3", "space_group": "Cmcm", "share_of_atoms": 0.556, "formation_energy_eV_per_atom": -1.696, "structure_is_from": "the Materials Project"}, {"formula": "PuBr3", "space_group": "C2/m", "share_of_atoms": 0.444, "formation_energy_eV_per_atom": -1.983, "structure_is_from": "the Materials Project"}], "energy_above_that_mixture_meV_per_atom": 9}, "structure": {"cell": {"a": 7.512, "c": 13.933}, "sites": [["Ca", "2c", "1/3", "2/3", 0.25], ["In", "2b", 0, 0, 0], ["Pu", "2d", "2/3", "1/3", 0.25], ["Br", "12i", 0.0007, 0.3658, 0.6328]], "relaxed_in": "r²SCAN+U (U = 1 eV on Pu)", "before_relaxation": {"source": "a calculated one from the Alexandria database", "space_group": "P-31c", "cell": {"a": 7.553, "c": 14.13}, "sites": [["Ca", "2c", "1/3", "2/3", 0.25], ["In", "2b", 0, 0, 0], ["Pu", "2d", "2/3", "1/3", 0.25], ["Br", "12i", 0.0028, 0.3657, 0.6353]]}}, "notes_on_the_results": {"notes": ["Through its 6 Br, Ca shares edges with 3 Pu, and corners with 6 In. Through its 6 Br, In shares corners with 6 Ca and 6 Pu. Through its 6 Br, Pu shares edges with 3 Ca, and corners with 6 In.", "The formation energy is relative to fcc Ca, tetragonal In, Pu's fitted energy and solid Br₂.", "The magnetic order is undecided, since the lowest states are too close to rank with confidence. The spins lie 7.5 Å or more apart and hardly couple, so they would be paramagnetic at all but the lowest temperatures.", "An order of the f orbitals strains the crystal by up to 0.3% and shifts atoms by up to 0.02 Å, which is averaged out in the structure that is given.", "Occupations of the f shells' natural orbitals, out of 1 for each spin, with U = 1 eV on Pu: Pu, majority 1.00 × 2, 0.99 × 3, 0.08, 0.07 and minority 0.04 × 2, 0.03, 0.01 × 3, 0.00. These 5f orbitals are found without spin–orbit coupling, which would mix them, so the real states are combinations of them.", "The electrons with a U may settle in several states, and this is the lowest that a search found in this cell. The orbitals with a U have less symmetry than the starting structure, and the atoms were free to follow.", "The band gap is indirect, from Γ to M. Both edges of the gap belong to the majority spin. The least direct gap within one spin lies at Γ."]}, "run_times": {"relaxation_and_ground_state": ["The learned potential PET-OMat, first guess at the structure, which DFT may not use (18 atoms): 9 s on 4 vCPUs (Intel Xeon).", "r²SCAN+U single point, 18 runs (spin-polarised): from 56 s (18 atoms, 8 k-points, light settings) to 18 min (18 atoms, 18 k-points) on 4 vCPUs (Intel Xeon), summing to 78 min.", "r²SCAN+U single point, 5 runs (36 atoms, spin-polarised, light settings): from 15 s (9 k-points) to 55 s (6 k-points) on 16 vCPUs, summing to 2.8 min.", "r²SCAN+U search for the lowest filling of the orbitals, 3 runs (18 atoms, 4 k-points, spin-polarised, light settings): 48 s to 8.7 min each on 4 vCPUs (Intel Xeon), summing to 15 min.", "r²SCAN+U relaxation, 5 runs (18 atoms, spin-polarised): from 2.6 min to 4.8 min (both of those: 60 k-points, 2 steps) on 16 vCPUs, summing to 18 min.", "r²SCAN+U single point with band energies, 3 runs (18 atoms, spin-polarised): from 57 s (8 k-points, bands at 14 k-points) to 2.6 min (60 k-points, bands at 67 k-points) on 16 vCPUs (Intel Xeon), summing to 5.9 min.", "r²SCAN+U+SOC single point with band energies (18 atoms, 8 k-points, bands at 14 k-points): 4.2 min on 16 vCPUs (Intel Xeon).", "Together these used 15 vCPU-hours."]}}